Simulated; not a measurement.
{"formula": "Mn2InCr3Se8", "space_group": "R-3m", "property": "surface energy and band edges", "of": {"face": "(0 1 -1 2)", "terminations": ["2 Se, with InCr at 0.14 Å beneath it as cut", "Mn, with Se at 1.22 Å beneath it as cut"]}, "method": {"name": "r²SCAN on a slab", "program": "dft"}, "notes": ["Those differ slightly, which adds to the error of any difference between the runs, and can by itself fail a check.", "The cut breaks 5.1 Cr–Se (2.56 to 2.59 Å), 3.4 Mn–Se (2.51 Å) and 1.7 In–Se (2.71 Å) bonds per nm², for the two new faces together.", "The slab's two sides differ, so its energy and stress are their means, and any pair of numbers is in the order of the terminations.", "The slab is bare and stoichiometric. A learned potential (PET-OMat) chose its cut.", "The remaining notes are on the crystal's structure and ground state.", "r²SCAN can choose the wrong magnetic order, or give one to a crystal that really has none."], "caution": "Some of these results are doubtful; see the notes after them.", "values": {"mean_surface_energy_J_per_m2": null, "ionisation_energy_eV": null, "electron_affinity_eV": null}, "structure": {"cell": {"a": 7.613, "c": 18.903}, "sites": [["Mn", "6c", 0, 0, 0.3738], ["In", "3a", 0, 0, 0], ["Cr", "9d", 0.5, 0, 0.5], ["Se", "6c", 0, 0, 0.239], ["Se", "18h", 0.1578, 0.8422, 0.0922]], "relaxed_in": "r²SCAN", "starting_structure": "a calculated one, made by putting other elements into a structure from the Materials Project or the Crystallography Open Database and relaxing it with the learned potential PET-OMat", "slab": {"atoms": 42, "thickness_A": 16.2, "surface_cell": {"a": 7.61, "b": 7.68, "gamma": 90.0}}}, "ground_state": {"method": "r²SCAN", "program": "dft", "energy_above_hull_meV_per_atom": 19, "magnetic_order": "ferromagnetic"}, "notes_on_the_results": {"notes": ["As cut, the slab has an electric field inside, from a polar cut or from charge that passes between its sides, and it wasn't relaxed. Another termination of this face needn't have one. Such a field tilts a slab's levels, and makes its energy depend on its thickness. So its figures are unreliable, and none is given as a value.", "The remaining notes are on the crystal's structure and ground state.", "The gap depends on the magnetic order: on the k-points of the final runs in r²SCAN, an order with opposed spins at +2.7 meV per Mn or Cr atom has a gap about 0.5 eV wider than the given order's.", "Without a U, the gap in r²SCAN of a compound with moments on an open d shell can be several times too narrow."], "on_the_method": {"known_error": "None applies, since it gives no value."}}, "run_times": {"this_property": ["The learned potential PET-OMat, first guess at the structure, which DFT may not use (14 atoms): 11 s on 4 vCPUs (AMD EPYC).", "The learned potential PET-OMat, screening and relaxations of candidate slabs, 4 runs (at most 96 atoms): from 68 s (1 face) to 5.7 min (13 faces) on 16 vCPUs, summing to 10 min.", "r²SCAN relaxation in a fixed cell, 6 runs (spin-polarised, cell with vacuum): from 95 s (56 atoms, 6 k-points, 9 steps) to 8.9 min (84 atoms, 15 k-points, 5 steps) on 16 vCPUs, summing to 32 min.", "r²SCAN relaxation in a fixed cell, 2 runs (56 atoms, spin-polarised, cell with vacuum): 10 s (15 k-points, 5 steps) and 10 s (9 k-points, 6 steps) on one H100 GPU.", "r²SCAN single point, 3 runs (spin-polarised): from 8 s (14 atoms, 768 k-points) to 15 s (56 atoms, 64 k-points, cell with vacuum) on one H100 GPU, summing to 33 s.", "r²SCAN single point, 16 runs (spin-polarised): from 24 s (14 atoms, 176 k-points) to 24 min (84 atoms, 64 k-points, cell with vacuum) on 16 vCPUs, summing to 86 min.", "r²SCAN single point, 2 runs (14 atoms, spin-polarised): 93 s (128 k-points) and 1.8 min (112 k-points) on 4 vCPUs (Intel Xeon).", "HSE06 single point with band energies (14 atoms, 3×3×3 k-mesh, bands at 5 k-points, spin-polarised): 50 s on 16 vCPUs (AMD EPYC).", "PBEsol+U single point, 6 runs (14 atoms, 2×2×2 k-mesh, spin-polarised): 6 to 21 s each on 4 vCPUs, summing to 67 s.", "PBEsol+U search for the lowest filling of the orbitals (14 atoms, 2×2×2 k-mesh, spin-polarised, light settings): 4.4 min on 4 vCPUs (Intel Xeon 6975P-C).", "HSE06 single point with band energies (14 atoms, 3×3×3 k-mesh, bands at 5 k-points, spin-polarised): 2.7 min on 16 vCPUs (AMD EPYC).", "r²SCAN single point with band energies, 2 runs (14 atoms, bands at 1 k-point, spin-polarised): 20 s (3×3×3 k-mesh) and 43 s (4×4×4 k-mesh) on 4 vCPUs (Intel Xeon).", "r²SCAN single point with band energies (112 atoms, 8 k-points, bands at 10 k-points, spin-polarised, cell with vacuum): 16 min on 16 vCPUs (Intel Xeon).", "HSE06 single point, 2 runs (spin-polarised, cell with vacuum): 17 min (56 atoms, 6 k-points) and 19 min (70 atoms, 3 k-points) on 16 vCPUs.", "HSE06 single point (56 atoms, 9 k-points, spin-polarised, cell with vacuum): 16 min on 32 vCPUs (Intel Xeon).", "Together these used 58 vCPU-hours and 53 s of an H100.", "These runs were for 5 cuts of its faces together."]}}